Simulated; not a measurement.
{"formula": "HgUI4", "space_group": "C2/c", "property": "orbital make-up of the electronic states", "method": {"name": "r²SCAN+rVV10, with Löwdin's projections of the states", "program": "our DFT code", "known_error": "In our tests on 61 crystals, our DFT code and VASP agreed within 0.05 eV on a centre and 1 point on a share nine times in ten, but another choice of orbitals often changes a share by 10 to 60% of itself, and typically moves a centre by 0.1 eV, or by 0.3 for an early metal's d and 0.7 for a metal's p."}, "notes": ["Our DFT code projects the states on free atoms' orbitals, made orthogonal by Löwdin's method, and our own script averages over energy, so counts and shares are approximate.", "A shell's centre is the mean energy of the middle 80% of its filled states, over all its element's atoms, and its marks are the means around their 10% and 90% points. Its count includes its share of the bonds, so a formally empty shell has one too.", "In reality the 5f states of U are much changed by spin–orbit coupling and by correlation, which are left out, so their figures are only a rough guide.", "The shares of the highest filled and the lowest empty state are means over any states that are degenerate with them. Those within 0.3 eV can differ, since a flatter band nearby can outweigh that state.", "The d shell of U is wide enough to take in part of the neighbours' states, so its weight in the filled states can be too high.", "These states are calculated without spin–orbit coupling, which would split Hg 5d and I 5p.", "The remaining notes are on the crystal's structure and ground state.", "A partly filled 5f shell has several states in r²SCAN, and a calculation can end in one that is up to 0.1 eV per atom above the lowest, with another gap and another ranking of the magnetic orders.", "The ground state's moments on uranium are the spins alone, without the orbital moments that spin–orbit coupling brings. The real moments on uranium, and their order, may be quite different, or they may vanish.", "r²SCAN puts the filled 5f levels of uranium too high and the empty ones too low, so the real gap may be much wider than r²SCAN's, as it was by 1.5 to 2 eV in our tests of three dioxides.", "r²SCAN+rVV10 can choose the wrong magnetic order, or give one to a crystal that really has none."], "caution": "Some of these results are doubtful; see the notes after them.", "structure": {"cell": {"a": 10.382, "b": 18.801, "c": 6.787, "beta": 130.32}, "sites": [["Hg", "4e", 0, -0.001, 0.25], ["U", "4e", 0, 0.6913, 0.25], ["I", "8f", 0.1457, 0.4137, 0.1525], ["I", "8f", 0.1649, 0.19, 0.1625]], "relaxed_in": "r²SCAN+rVV10", "starting_structure": "a calculated one from the Alexandria database"}, "values": {"filled_shells": {"Hg 5d": {"electrons_per_atom": 10.0, "centre_eV": -5.11, "lower_mark_eV": -5.3, "upper_mark_eV": -4.9}, "U 6d": {"electrons_per_atom": 2.4, "centre_eV": null, "lower_mark_eV": null, "upper_mark_eV": -2.0}, "U 5f": {"electrons_per_atom": 2.9, "centre_eV": -1.28, "lower_mark_eV": -2.6, "upper_mark_eV": -0.8}, "I 5p": {"electrons_per_atom": 5.1, "centre_eV": -2.78, "lower_mark_eV": -4.0, "upper_mark_eV": -1.5}}, "shares_within_0.3_eV_of_the_valence_band_top_percent": {"U 5f": 10, "I 5p": 10, "U 6d": 2, "Hg 5d": 1, "the rest": 77}, "shares_within_0.3_eV_of_the_conduction_band_bottom_percent": {"U 5f": 83, "I 5p": 13, "U 6d": 2, "the rest": 3}, "shares_of_the_highest_filled_state_percent": {"U 5f": 20, "I 5p": 10, "U 6d": 1, "Hg 5d": 1, "the rest": 67}, "shares_of_the_lowest_empty_state_percent": {"U 5f": 79, "I 5p": 16, "U 6d": 2, "the rest": 2}}, "ground_state": {"method": "r²SCAN+rVV10", "program": "our DFT code", "energy_above_hull_meV_per_atom": 117, "magnetic_order": "antiferromagnetic"}, "notes_on_the_results": {"notes": ["Part of U 6d lies far down, among the s bands, which pull its lower mark down to −12.9 eV, and can pull its centre too, which comes out at −4.30 eV, so neither is given as a value.", "Energies are from the valence-band top, and states are counted down to −12 eV, or −17 for Hg 5d, U 6d and I 5p. A shell may have gaps between its marks, so its centre is a mean and needn't be a level. Weight in a distant band can pull a mark far out, and the centre too.", "The rest of the states lies in shells that aren't named, such as most elements' outer s, or in no orbital, as between the atoms. At the valence-band top it is so large that the named shells are a poor description. Most metals' empty p shells aren't projected on, so their neighbours' counts and shares take in part of that weight.", "The remaining notes are on the crystal's structure and ground state.", "Against the structure on which the magnetic orders were first compared, the lowest one's relaxation strains the crystal by up to 1.7% and shifts atoms by up to 0.04 Å."]}, "run_times": {"this_property": ["Our DFT code, r²SCAN+rVV10 single point with density of states (12 atoms, 5×5×5 k-mesh, 9×9×9 k-mesh for the density of states, spin-polarised): 23 min on 16 vCPUs (Intel Xeon)."]}}